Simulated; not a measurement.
{"formula": "Cr3C2", "space_group": "Pnma", "property": "the elastic constants, and the bulk, shear and Young's moduli", "method": {"name": "small strains, starting from the crystal as relaxed in r²SCAN+D3", "program": "our DFT code", "run_in": "r²SCAN+D3", "as_run": ["Our DFT code strained the relaxed crystal, in r²SCAN+D3."], "in_general": "The cell is strained slightly along each independent direction, its atoms are relaxed, and the elastic constants are read from the stresses, in the ground state's own method and magnetic order. The moduli are Hill's means for a dense polycrystal at 0 K. They say how a perfect crystal gives at first, and nothing of when it yields or breaks. Our DFT code, VASP or ABINIT gives the forces and stresses, and our own scripts fit the constants to them. Outside our DFT code they also relax the atoms, and they correct VASP's stress for its cutoff."}, "notes": ["Our DFT code strained the relaxed crystal, in r²SCAN+D3."], "values": {"bulk_modulus_in_GPa": 245, "shear_modulus_in_GPa": 172, "Young's_modulus_in_GPa": 418}, "structure": {"cell": {"a": 5.513, "b": 2.786, "c": 11.445}, "sites": [["Cr", "4c", 0.0212, 0.25, 0.0972], ["Cr", "4c", 0.1827, 0.25, 0.7269], ["Cr", "4c", 0.3678, 0.25, 0.9305], ["C", "4c", 0.0967, 0.25, 0.2942], ["C", "4c", 0.2351, 0.25, 0.5463]], "relaxed_in": "r²SCAN+D3", "starting_structure": "a measured one from the Crystallography Open Database"}, "notes_on_the_results": {"notes": ["Elastic constants in GPa (atoms relaxed under strains of about 2%, x along a and y in the plane of a and b): C₁₁ = 361, C₁₂ = 150, C₁₃ = 156, C₂₂ = 566, C₂₃ = 128, C₃₃ = 432, C₄₄ = 216, C₅₅ = 138, C₆₆ = 230.", "A polycrystal, by Hill's mean: bulk modulus 245 GPa, shear modulus 172 GPa, Young's modulus 418 GPa, Poisson's ratio 0.22."]}, "run_times": {"this_calculation": ["Our DFT code, r²SCAN+D3 relaxation in a fixed cell for the elastic constants, 7 runs (20 atoms, 1,452 k-points, spin-polarised): from 10 min (4 steps) to 68 min (8 steps) on 16 vCPUs, summing to 6.0 h."]}}